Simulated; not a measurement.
{"formula": "Zr4PtCu3", "space_group": "Pmm2", "property": "Bader charges", "method": {"name": "r²SCAN, with Bader's analysis of the density", "program": "our DFT code", "known_error": "In our tests on over 100 crystals, our DFT code's and VASP's mean charges of an element differed by 0.01 e in the median, and by about 0.3 e at most, in perchlorates, where our DFT code's match a calculation with all the electrons."}, "notes": ["Sites are numbered by element in the order of the structure's list, and are given only where an element's atoms differ by 0.05 e or more.", "A Bader charge is not an oxidation state: in a salt it's usually smaller, and in an alloy it also counts how the atoms share the space.", "Our own script averages the atoms' charges, and gives any maximum of the density on a bond between two like atoms of a non-metal or metalloid to those atoms.", "Electrons between the atoms, as in an electride, count as an atom's unless the density has a maximum there.", "The values leave out spin–orbit coupling."], "caution": "The crystal's structure or ground state is in some doubt; see the notes after the results.", "structure": {"cell": {"a": 3.353, "b": 4.173, "c": 10.296}, "sites": [["Zr", "1a", 0, 0, 0], ["Zr", "1b", 0, 0.5, 0.2856], ["Zr", "1c", 0.5, 0, 0.4918], ["Zr", "1d", 0.5, 0.5, 0.7844], ["Pt", "1a", 0, 0, 0.7208], ["Cu", "1b", 0, 0.5, 0.5578], ["Cu", "1c", 0.5, 0, 0.2143], ["Cu", "1d", 0.5, 0.5, 0.0643]], "relaxed_in": "r²SCAN", "starting_structure": "a calculated one from the Alexandria database"}, "values": {"mean_charges_e": {"Zr": 1.45, "Pt": -1.98, "Cu": -1.27}, "charges_of_unlike_sites_e": {"Zr1": 1.43, "Zr2": 1.32, "Zr3": 1.42, "Zr4": 1.62, "Cu1": -1.13, "Cu2": -1.34, "Cu3": -1.33}, "mean_basin_volumes_Å3": {"Zr": 15.5, "Pt": 24.9, "Cu": 19.0}}, "ground_state": {"method": "r²SCAN", "program": "our DFT code", "energy_above_hull_meV_per_atom": 35, "magnetic_order": "antiferromagnetic", "kind_of_order_is_decided_in_this_method": false}, "notes_on_the_results": {"notes": ["The remaining notes are on the crystal's structure and ground state.", "The magnetic order is undecided, since the lowest states are too close to rank with confidence. DFT often gives a metal weak moments that the real one lacks, so this one's may not be real."]}, "run_times": {"this_property": ["Our DFT code, r²SCAN single point with Bader charges (16 atoms, 324 k-points, spin-polarised): 3.1 min on 16 vCPUs (AMD EPYC)."]}}